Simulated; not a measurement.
{"formula": "Hf2NiB2", "space_group": "Cmmm", "property": "plasma frequency and Fermi velocity", "method": {"name": "r²SCAN", "program": "The DFT code and BoltzTraP2 26.3.1", "known_error": "In our tests on 28 metals, its plasma frequencies missed the measured ones by 13% in the median and were mostly too high, most of all in the magnets Fe and FeSn, at 1.7 and 2.6 times the measured."}, "notes": ["BoltzTraP2 interpolated the bands from 1268 irreducible k-points. The sums over the Fermi surface are at 300 K, without spin–orbit coupling. The plasma frequency is Drude's, unscreened. All electrons are taken to have one mean free path λ, which isn't calculated. Correlations that make electrons heavier are left out.", "These are the figures of the magnetic order that is given, and can change much with that order."], "caution": "The crystal's structure or ground state is in some doubt; see the notes after the results.", "values": {"plasma_frequency_eV": 3.85, "rms_fermi_velocity_1e5_m_per_s": 4.12, "resistivity_times_mean_free_path_1e-16_ohm_m2": 14.5, "lowest_plasma_frequency_eV": 2.23, "highest_plasma_frequency_eV": 4.81, "resistivity_times_mean_free_path_along_best_axis_1e-16_ohm_m2": 9.72, "resistivity_times_mean_free_path_along_worst_axis_1e-16_ohm_m2": 43.3}, "structure": {"cell": {"a": 3.139, "b": 11.361, "c": 3.458}, "sites": [["Hf", "4i", 0, 0.1344, 0], ["Ni", "2c", 0.5, 0, 0.5], ["B", "4j", 0, 0.2911, 0.5]], "relaxed_in": "r²SCAN", "starting_structure": "a calculated one from the Open Quantum Materials Database"}, "ground_state": {"method": "r²SCAN", "program": "dft", "energy_above_hull_meV_per_atom": 90, "magnetic_order": "antiferromagnetic"}, "notes_on_the_results": {"notes": ["The plasma frequency is 4.81 eV along a, 4.06 along c and 2.23 along b, with a root mean square of 3.85. On their own k-mesh, these sums have 0.41 states per eV and atom at the Fermi level.", "The resistivity times λ is 9.72 × 10⁻¹⁶ Ω m² along a, 12.5 along c and 43.3 along b, with a harmonic mean of 14.5.", "The remaining notes are on the crystal's structure and ground state.", "Only some starts reach its moments, and DFT often gives such a metal moments that the real one lacks, so this one's may not be real."]}, "run_times": {"this_property": ["r²SCAN single point with band energies, 6 runs (10 atoms, 864 k-points, spin-polarised): from 28 s (bands at 477 k-points) to 59 s (bands at 634 k-points) on 16 vCPUs, summing to 4.3 min.", "BoltzTraP2, band interpolation and Boltzmann transport, 3 runs (10 atoms, 12 bands): from 6 s (171 irreducible k-points) to 13 s (1,268 irreducible k-points) on 4 vCPUs (AMD EPYC), summing to 27 s.", "Together these used 71 vCPU-minutes."]}}